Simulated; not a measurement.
{"formula": "KNiPS4", "space_group": "P4_2/mnm", "property": "electronic permittivity and Born charges", "method": {"name": "HSE06 perturbation theory, with the ions held, on the structure from r²SCAN+rVV10", "program": "dft", "known_error": "In our tests of HSE06 on 19 crystals without moments, the electronic permittivity was typically 2% from the measured one, and at worst 35% too low."}, "notes": ["The indices and the reflectance, at normal incidence, hold well below the gap and above the vibrations, and the polarisability is by Clausius and Mossotti's relation. A single permittivity is a mean over directions, and the single index and the reflectance follow from the mean electronic permittivity. The principal indices are listed lowest first, and the birefringence is their spread.", "Tensors have x along a and y in the plane of a and b, and a Born tensor is that of the atom at its site's listed position, with a row for each direction of the field. An element's sites are numbered in the structure's order.", "The structure's stability wasn't tested in HSE06.", "The remaining notes are on the crystal's structure and ground state.", "The gap in r²SCAN+rVV10 is typically 20 to 30% too narrow, by our tests."], "caution": "Some of these results are doubtful; see the notes after them.", "structure": {"cell": {"a": 8.243, "c": 10.558}, "sites": [["K", "4d", 0, 0.5, 0.25], ["Ni", "2a", 0, 0, 0], ["Ni", "2b", 0, 0, 0.5], ["P", "4f", 0.2495, 0.2495, 0], ["S", "8i", 0.2337, 0.4969, 0], ["S", "8j", 0.1354, 0.1354, 0.1463]], "relaxed_in": "r²SCAN+rVV10", "starting_structure": "a calculated one from the Materials Project"}, "values": {"electronic_permittivity": 3.76, "refractive_index": 1.94, "principal_refractive_indices": [1.757, 2.025, 2.025], "birefringence": 0.269, "reflectance_below_the_gap": 0.102, "electronic_polarisability_Å3_per_formula_unit": 20.5, "electronic_permittivity_tensor": [[4.1, 0, 0], [0, 4.1, 0], [0, 0, 3.09]], "born_charges_e": [{"site": "K", "mean": 1.22, "tensor": [[1.18, 0.12, 0], [-0.12, 1.18, 0], [0, 0, 1.32]]}, {"site": "Ni1", "mean": 0.2, "tensor": [[0.27, 0.39, 0], [0.39, 0.27, 0], [0, 0, 0.07]]}, {"site": "Ni2", "mean": 0.28, "tensor": [[0.43, -0.37, 0], [-0.37, 0.43, 0], [0, 0, -0.01]]}, {"site": "P", "mean": 2.45, "tensor": [[3.06, 1.76, 0], [1.76, 3.06, 0], [0, 0, 1.25]]}, {"site": "S1", "mean": -1.0, "tensor": [[-1.23, -0.35, 0], [-0.42, -1.26, 0], [0, 0, -0.52]]}, {"site": "S2", "mean": -0.96, "tensor": [[-1.05, -0.55, 0.02], [-0.55, -1.05, 0.02], [0.1, 0.1, -0.78]]}]}, "ground_state": {"method": "r²SCAN+rVV10", "program": "dft", "energy_above_hull_meV_per_atom": 19, "magnetic_order": "none"}, "notes_on_the_results": {"notes": ["Where the gap without exact exchange is narrow or closed, as it is here, HSE06's electronic permittivity can be far off."]}, "run_times": {"this_property": ["HSE06 single point (28 atoms, 18 k-points): 27 s on 16 vCPUs (AMD EPYC).", "HSE06 DFPT permittivity and Born charges with their ground state (28 atoms, 18 k-points, further k-points of its own for the field's response): 2.1 min on 32 vCPUs (AMD EPYC).", "Together these used 75 vCPU-minutes."]}}